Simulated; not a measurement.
{"formula": "AuCOCl", "space_group": "Cmcm", "property": "relaxed structure and formation energy", "method": {"name": "r²SCAN+rVV10", "program": "dft", "known_error": "On crystals of molecules or chains in our tests, it missed measured formation enthalpies by 0.07 eV per atom and volumes by 3% on average. Its competing phases and elements may have used any of our builds. Put on one zero, their energies agreed within 0.13 meV per atom in nine of ten, but about one magnetic run in fifty ended in another state."}, "notes": ["The values with spin–orbit coupling rest on a further run, with no atom moved. All the others leave it out.", "The hull is built from a list of measured and predicted phases of these elements, in the same method. Most of those were relaxed by a learned potential and then loosely by DFT, which in a few left the potential's cell as it was.", "In our tests the cohesive energies of 22 transition metals missed by 0.4 eV per atom on average, and a compound carries its elements' errors in proportion.", "The cohesive energy is relative to free atoms, and not to free molecules.", "The formation energy is relative to fcc Au, graphite, O₂ molecules and Cl₂ molecules.", "In a crystal of molecules, the gap in r²SCAN+rVV10 was typically 35 to 45% narrower than by G₀W₀ in our tests.", "With spin–orbit coupling a gap in r²SCAN+rVV10 is usually too narrow, so it needn't be nearer the real one than the gap without."], "caution": "Some of these results are doubtful; see the notes after them.", "values": {"formation_energy_eV_per_atom": -0.53, "energy_above_hull_meV_per_atom": 147, "cohesive_energy_eV_per_atom": 4.45, "band_gap_eV": 2.65, "gap_is_direct": false, "least_direct_gap_eV": 3.15, "density_g_per_cm3": 5.32, "volume_Å3_per_atom": 20.32, "magnetic_order": "none", "formation_energy_with_spin_orbit_eV_per_atom": -0.526, "band_gap_with_spin_orbit_eV": 2.47, "least_direct_gap_with_spin_orbit_eV": 2.97, "dimensions_of_bonding": 0, "is_polar": false, "nearest_neighbours_Å": {"C–O": 1.13, "Au–C": 1.91, "Au–Cl": 2.27}, "neighbours": {"Au": "1 C at 1.91 Å and 1 Cl at 2.27 Å (C–Au–Cl 180°)", "C": "1 O at 1.13 Å and 1 Au at 1.91 Å (O–C–Au 180°)", "O": "1 C at 1.13 Å", "Cl": "1 Au at 2.27 Å"}, "shortest_distances_of_other_pairs_Å": {"Au–Au": 3.28}, "lowest_mixture_of_other_formulas": [{"formula": "AuCl2", "space_group": "P-1", "share_of_atoms": 0.375, "formation_energy_eV_per_atom": -0.421, "structure_is_from": "the Materials Project"}, {"formula": "CO2", "space_group": "Pa-3", "share_of_atoms": 0.375, "formation_energy_eV_per_atom": -1.384, "structure_is_from": "the Materials Project"}, {"formula": "Au", "share_of_atoms": 0.125}, {"formula": "C", "share_of_atoms": 0.125}], "energy_above_that_mixture_meV_per_atom": 147}, "structure": {"cell": {"a": 3.813, "b": 16.18, "c": 5.269}, "sites": [["Au", "4c", 0, 0.237, 0.25], ["C", "4c", 0, 0.1192, 0.25], ["O", "4c", 0, 0.0495, 0.25], ["Cl", "4c", 0, 0.3773, 0.25]], "relaxed_in": "r²SCAN+rVV10", "before_relaxation": {"source": "a calculated one from the Materials Project", "space_group": "Cmcm", "cell": {"a": 4.473, "b": 16.693, "c": 5.581}, "sites": [["Au", "4c", 0, 0.236, 0.25], ["C", "4c", 0, 0.1214, 0.25], ["O", "4c", 0, 0.0528, 0.25], ["Cl", "4c", 0, 0.3719, 0.25]]}}, "notes_on_the_results": {"notes": ["DFT reaches this structure both by itself and after a learned potential has taken the relaxation's first steps. No distortion of lower symmetry was looked for, except any that an order of spins or orbitals brings, so the crystal may be unstable against one.", "The strongest bonds, judged by their lengths, form separate AuCOCl groups, and the shortest contact between those is O–O at 3.08 Å.", "Learned potentials relaxed some other structures of this formula and put them higher, and DFT didn't calculate them, so one may still be lower.", "No moments survive from a start with parallel spins.", "The band gap is indirect, from Γ to a point near k = (0.5, 0.39, 0.46). The least direct gap lies at Γ. Here k is in the reciprocal axes of the conventional cell."]}, "run_times": {"relaxation_and_ground_state": ["r²SCAN+rVV10 single point, 3 runs (8 atoms): from 6 s (36 k-points) to 10 s (48 k-points, spin-polarised) on 4 vCPUs (AMD EPYC), summing to 26 s.", "r²SCAN+rVV10 relaxation, 4 runs (8 atoms): from 8 s (36 k-points, 2 steps) to 20 s (60 k-points, 10 steps) on 4 vCPUs (AMD EPYC), summing to 51 s.", "r²SCAN+rVV10 relaxation (8 atoms, 240 k-points, 2 steps): 6 s on 16 vCPUs (AMD EPYC).", "r²SCAN+rVV10 single point with band energies, 3 runs (8 atoms, 60 k-points): from 8 s (bands at 19 k-points) to 14 s (bands at 103 k-points) on 4 vCPUs (AMD EPYC), summing to 30 s.", "r²SCAN+rVV10+SOC single point with band energies, 2 runs (8 atoms, 36 k-points): 5 s (bands at 13 k-points) and 6 s (with a search for the band edges over many further k-points) on 16 vCPUs (AMD EPYC).", "Together these used 12 vCPU-minutes."]}}